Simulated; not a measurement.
{"formula": "C7H5FN2S", "space_group": "P2_1/c", "property": "orbital make-up of the electronic states", "method": {"name": "r²SCAN+rVV10, with Löwdin's projections of the states", "program": "our DFT code", "known_error": "In our tests on 61 crystals, our DFT code and VASP agreed within 0.05 eV on a centre and 1 point on a share nine times in ten, but another choice of orbitals often changes a share by 10 to 60% of itself, and typically moves a centre by 0.1 eV, or by 0.3 for an early metal's d and 0.7 for a metal's p."}, "notes": ["Our DFT code projects the states on free atoms' orbitals, made orthogonal by Löwdin's method, and our own script averages over energy, so counts and shares are approximate.", "A shell's centre is the mean energy of the middle 80% of its filled states, over all its element's atoms, and its marks are the means around their 10% and 90% points. Its count includes its share of the bonds, so a formally empty shell has one too.", "Energies are from the valence-band top, and states are counted down to −12 eV. A shell may have gaps between its marks, so its centre is a mean and needn't be a level. Weight in a distant band can pull a mark far out, and the centre too.", "The shares of the highest filled and the lowest empty state are means over any states that are degenerate with them. Those within 0.3 eV can differ, since a flatter band nearby can outweigh that state.", "The rest of the states lies in shells that aren't named, such as most elements' outer s, or in no orbital, as between the atoms.", "The remaining notes are on the crystal's structure and ground state.", "In a crystal of molecules, the gap in r²SCAN+rVV10 was typically 35 to 45% narrower than by G₀W₀ in our tests."], "caution": "Some of these results are doubtful; see the notes after them.", "structure": {"cell": {"a": 14.822, "b": 3.831, "c": 11.622, "beta": 92.26}, "sites": [["C", "4e", 0.0906, 0.17, 0.1281], ["C", "4e", 0.2163, 0.5388, 0.5578], ["C", "4e", 0.254, 0.102, 0.1611], ["C", "4e", 0.2727, 0.7052, 0.4818], ["C", "4e", 0.3454, 0.078, 0.1907], ["C", "4e", 0.3645, 0.7296, 0.5092], ["C", "4e", 0.3982, 0.59, 0.6123], ["H", "4e", 0.0138, 0.5686, 0.806], ["H", "4e", 0.0431, 0.6724, 0.4256], ["H", "4e", 0.2444, 0.6814, 0.9031], ["H", "4e", 0.3753, 0.1876, 0.2691], ["H", "4e", 0.4102, 0.6407, 0.9527], ["N", "4e", 0.0019, 0.2318, 0.1416], ["N", "4e", 0.1239, 0.0024, 0.042], ["S", "4e", 0.1693, 0.2075, 0.739], ["F", "4e", 0.4877, 0.6221, 0.638]], "relaxed_in": "r²SCAN+rVV10", "starting_structure": "a measured one from the Crystallography Open Database"}, "values": {"filled_shells": {"C 2p": {"electrons_per_atom": 2.6, "centre_eV": -5.53, "lower_mark_eV": -10.0, "upper_mark_eV": -1.2}, "H 1s": {"electrons_per_atom": 0.6, "centre_eV": -7.13, "lower_mark_eV": -10.6, "upper_mark_eV": -4.1}, "N 2p": {"electrons_per_atom": 3.9, "centre_eV": -5.3, "lower_mark_eV": -10.1, "upper_mark_eV": -1.3}, "S 3p": {"electrons_per_atom": 3.9, "centre_eV": -3.86, "lower_mark_eV": -7.9, "upper_mark_eV": -1.0}, "F 2p": {"electrons_per_atom": 5.3, "centre_eV": -6.3, "lower_mark_eV": -9.5, "upper_mark_eV": -3.7}}, "shares_within_0.3_eV_of_the_valence_band_top_percent": {"C 2p": 63, "N 2p": 29, "F 2p": 5, "S 3p": 1, "the rest": 2}, "shares_within_0.3_eV_of_the_conduction_band_bottom_percent": {"C 2p": 73, "S 3p": 8, "N 2p": 6, "H 1s": 2, "F 2p": 1, "the rest": 11}, "shares_of_the_highest_filled_state_percent": {"C 2p": 64, "N 2p": 29, "F 2p": 6, "the rest": 1}, "shares_of_the_lowest_empty_state_percent": {"C 2p": 63, "S 3p": 12, "N 2p": 6, "H 1s": 2, "F 2p": 1, "the rest": 16}}, "ground_state": {"method": "r²SCAN+rVV10", "program": "our DFT code", "energy_above_hull_meV_per_atom": 244, "magnetic_order": "none"}, "notes_on_the_results": {"notes": ["What a shell has below the lowest energy that is counted, as in the 2s bands of N, O and F, is left out, so its count can be short. That limit may run through a band here, so the marks and centres of C 2p, H 1s and N 2p may depend on it.", "The remaining notes are on the crystal's structure and ground state.", "Its volume ends 6% smaller than in the measured structure from which it began. The calculation leaves out thermal and zero-point expansion."]}, "run_times": {"this_property": ["Our DFT code, r²SCAN+rVV10 single point with density of states (64 atoms, 63 k-points, 300-point k-mesh for the density of states): 67 s on 16 vCPUs (AMD EPYC)."]}}